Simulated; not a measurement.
{"formula": "Sb4(P2Se6)3", "space_group": "P2_1/c", "property": "band gap", "method": {"name": "HSE06, without phonons or spin–orbit coupling, but for the values that name the coupling", "program": "dft", "known_error": "In our tests on 150 semiconductors to which it gave 1 to 4 eV, HSE06 missed the measured gap by 0.3 eV on average, and was up to about 1 eV too narrow in ionic ones."}, "notes": ["The change that spin–orbit coupling makes to the gap is from HSE06 made self-consistent with it.", "Coordinates of k are in the reciprocal axes of the conventional cell."], "structure": {"cell": {"a": 9.553, "b": 7.49, "c": 22.884, "beta": 113.64}, "sites": [["Sb", "4e", 0.0531, 0.0906, 0.343], ["Sb", "4e", 0.3896, 0.2129, 0.6422], ["P", "4e", 0.0752, 0.0704, 0.1439], ["P", "4e", 0.2472, 0.6491, 0.6856], ["P", "4e", 0.4229, 0.5477, 0.9513], ["Se", "4e", 0.1255, 0.1526, 0.0608], ["Se", "4e", 0.1483, 0.0537, 0.8811], ["Se", "4e", 0.1491, 0.2258, 0.7176], ["Se", "4e", 0.1578, 0.6498, 0.1077], ["Se", "4e", 0.1985, 0.5766, 0.9575], ["Se", "4e", 0.2242, 0.7487, 0.2698], ["Se", "4e", 0.4327, 0.1423, 0.3829], ["Se", "4e", 0.4739, 0.5356, 0.7025], ["Se", "4e", 0.4823, 0.1834, 0.053]], "relaxed_in": "r²SCAN+rVV10", "starting_structure": "a calculated one from the Materials Project"}, "values": {"band_gap_eV": 2.07, "gap_type": "indirect, but nearly direct", "valence_top_at": "zone-boundary point k = (0.5, 0, 0)", "conduction_bottom_at": "Γ", "least_direct_gap_eV": 2.09, "least_direct_gap_at": "Γ", "band_gap_with_spin_orbit_eV": 2.02, "least_direct_gap_with_spin_orbit_eV": 2.04}, "ground_state": {"method": "r²SCAN+rVV10", "program": "dft", "energy_above_hull_meV_per_atom": 0, "band_gap_eV": 1.65, "band_gap_with_spin_orbit_eV": 1.61, "magnetic_order": "none"}, "run_times": {"this_property": ["HSE06 single point with band energies, 2 runs (56 atoms, 4 k-points): 72 s (bands at 2 k-points) and 81 s (bands at 3 k-points) on 32 vCPUs (AMD EPYC).", "HSE06+SOC single point with band energies (56 atoms, 4 k-points, bands at 2 k-points): 15 min on 32 vCPUs (AMD EPYC).", "Together these used 9.2 vCPU-hours."]}}